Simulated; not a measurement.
{"formula": "SrCaTe2", "space_group": "R-3m", "property": "dielectric response", "method": {"name": "r²SCAN perturbation theory for the field, and r²SCAN+rVV10 finite displacements for the vibrations, at 0 K", "program": "dft", "known_error": "In our tests against measurements, in r²SCAN, electronic permittivities of main-group and closed-shell compounds were typically 4% too high (65 crystals), and static ones under 20 were 4% off (85, mostly measured at room temperature)."}, "notes": ["The indices and the reflectance, at normal incidence, hold well below the gap and above the vibrations, and the polarisability is by Clausius and Mossotti's relation. A single permittivity is a mean over directions, and the single index and the reflectance follow from the mean electronic permittivity. The principal indices are listed lowest first, and the birefringence is their spread.", "Tensors have x along a and y in the plane of a and b, and a Born tensor is that of the atom at its site's listed position, with a row for each direction of the field.", "The listed frequencies are harmonic, at Γ and transverse, with each degenerate set given once. Stability away from Γ wasn't calculated.", "The values leave out spin–orbit coupling.", "The remaining notes are on the crystal's structure and ground state.", "The gap in r²SCAN+rVV10 is typically 20 to 30% too narrow, by our tests.", "With spin–orbit coupling a gap in r²SCAN+rVV10 is usually too narrow, so it needn't be nearer the real one than the gap without."], "values": {"static_permittivity": 10.7, "electronic_permittivity": 5.65, "ionic_permittivity": 5.04, "refractive_index": 2.38, "principal_refractive_indices": [2.377, 2.377, 2.379], "birefringence": 0.002, "reflectance_below_the_gap": 0.166, "electronic_polarisability_Å3_per_formula_unit": 20.0, "static_permittivity_tensor": [[10.7, 0, 0], [0, 10.7, 0], [0, 0, 10.7]], "electronic_permittivity_tensor": [[5.65, 0, 0], [0, 5.65, 0], [0, 0, 5.66]], "born_charges_e": [{"site": "Sr", "mean": 2.38, "tensor": [[2.32, 0, 0], [0, 2.32, 0], [0, 0, 2.51]]}, {"site": "Ca", "mean": 2.34, "tensor": [[2.4, 0, 0], [0, 2.4, 0], [0, 0, 2.21]]}, {"site": "Te", "mean": -2.36}], "infrared_active_frequencies_cm-1": [109, 132, 153, 198], "permittivity_that_each_adds": [0.78, 1.47, 2.59, 0.2], "other_optical_frequencies_cm-1": [89, 113], "highest_polar_longitudinal_frequency_cm-1": 217}, "structure": {"cell": {"a": 4.599, "c": 22.555}, "sites": [["Sr", "3a", 0, 0, 0], ["Ca", "3b", 0, 0, 0.5], ["Te", "6c", 0, 0, 0.2458]], "relaxed_in": "r²SCAN+rVV10", "starting_structure": "a calculated one from the Alexandria database"}, "ground_state": {"method": "r²SCAN+rVV10", "program": "dft", "energy_above_hull_meV_per_atom": 6, "magnetic_order": "none"}, "notes_on_the_results": {"notes": ["Of the 5.04 that the ions add to the mean permittivity, 2.59 comes from the vibration at 153 cm⁻¹ (kinetic energy 78% Ca and 19% Te), 1.47 from that at 132 cm⁻¹ (63% Sr and 31% Te) and 0.78 from that at 109 cm⁻¹ (75% Sr, 14% Te and 11% Ca). The polar vibrations' mean frequency, weighted by what each adds and taken over inverse squares, is 138 cm⁻¹.", "The lowest optical vibration's kinetic energy is 100% Te, and the highest one's 84% Ca and 14% Sr.", "The structure's symmetry forbids piezoelectricity."]}, "run_times": {"this_property": ["r²SCAN+rVV10 finite-difference Γ-point phonons with their ground state (4 atoms, 108 k-points): 13 s on 16 vCPUs (AMD EPYC).", "r²SCAN DFPT permittivity and Born charges with their ground state (4 atoms, 108 k-points, further k-points of its own for the field's response): 34 s on 4 vCPUs (AMD EPYC).", "Together these used 5.7 vCPU-minutes."]}}